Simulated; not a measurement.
{"formula": "SrLu2S4", "space_group": "Pnma", "property": "effective masses", "method": {"name": "r²SCAN without spin–orbit coupling or phonons, as the bare bands' conductivity masses, averaged over each edge's carriers at 300 K", "program": "The DFT code and BoltzTraP2 26.3.1", "known_error": "In our tests against HSE06 with spin–orbit coupling, r²SCAN's mean masses were 8% off for the electrons of 12 semiconductors and 13% off for the holes of nine, which were mostly too light."}, "notes": ["A carrier's mass is the harmonic mean over directions.", "The distance to the next band is the least at one k-point, among the states within 0.1 eV of the edge.", "The remaining notes are on the crystal's structure and ground state.", "The gap in r²SCAN is typically 20 to 30% too narrow, by our tests."], "structure": {"cell": {"a": 11.923, "b": 3.907, "c": 14.097}, "sites": [["Sr", "4c", 0.2404, 0.25, 0.1637], ["Lu", "4c", 0.0625, 0.25, 0.3894], ["Lu", "4c", 0.0824, 0.25, 0.9006], ["S", "4c", 0.0877, 0.25, 0.5763], ["S", "4c", 0.2951, 0.25, 0.8323], ["S", "4c", 0.374, 0.25, 0.528], ["S", "4c", 0.4733, 0.25, 0.2842]], "relaxed_in": "r²SCAN", "starting_structure": "a calculated one from the Materials Project"}, "values": {"electron_mass_mₑ": 0.48, "electron_masses_by_direction_mₑ": {"along b": 0.27, "along c": 0.64, "along a": 1.0}, "electron_density_of_states_mass_mₑ": 0.55, "effective_density_of_conduction_states_at_300_K_per_cm3": 1e+19, "conduction_bottom_at": "Γ", "distance_to_the_next_conduction_band_eV": 0.34, "hole_mass_mₑ": 0.87, "hole_masses_by_direction_mₑ": {"along a": 0.42, "along c": 1.5, "along b": 2.4}, "hole_density_of_states_mass_mₑ": 1.3, "effective_density_of_valence_states_at_300_K_per_cm3": 3.9e+19, "valence_top_at": "Γ", "distance_to_the_next_valence_band_eV": 0.07}, "ground_state": {"method": "r²SCAN", "program": "dft", "energy_above_hull_meV_per_atom": 0, "magnetic_order": "none"}, "run_times": {"this_property": ["r²SCAN single point with band energies, 6 runs (28 atoms, 20 k-points): from 14 s (bands at 28 k-points) to 75 s (bands at 320 k-points) on 16 vCPUs (AMD EPYC), summing to 4.8 min.", "r²SCAN single point with band energies (28 atoms, 20 k-points, bands at 1 k-point): 21 s on 4 vCPUs (AMD EPYC).", "BoltzTraP2, band interpolation and Boltzmann transport (28 atoms, 9 bands, 411 irreducible k-points): 9 s on 4 vCPUs (AMD EPYC).", "Together these used 79 vCPU-minutes."]}}